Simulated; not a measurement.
{"formula": "BeSe", "space_group": "F-43m", "property": "relaxed structure and ground state", "method": {"name": "r²SCAN0", "program": "dft", "in_general": "The crystal is relaxed with density functional theory in a plane-wave PAW code, using r²SCAN0, a hybrid of r²SCAN with a quarter of exact exchange, with spin. DFT starts from a learned potential's guess (PET-MAD or PET-OMat) where that lies near the starting structure, and from the starting structure too where the guess goes far. A few collinear magnetic orders are tried wherever a moment survives, and the relaxation keeps the starting symmetry unless such an order lowers it. All this is at 0 K, for perfectly ordered crystals, without zero-point energy, spin–orbit coupling, a Hubbard U or long-range dispersion forces. Here r²SCAN relaxes each crystal first and searches its magnetic orders. r²SCAN0 then relaxes it again on a coarser k-mesh, and its energy is corrected to the usual mesh by the change that r²SCAN shows between the two. In HSE06, where we tested it, that leaves an error of about 2 meV per atom in an insulator, and up to 20 in a metal. Where both functionals give a crystal no moments and a gap of over 0.15 eV, and r²SCAN shows that the coarser mesh displaces its structure, that is corrected in the same way."}, "structure": {"cell": {"a": 5.146}, "sites": [["Be", "4a", 0, 0, 0], ["Se", "4c", 0.25, 0.25, 0.25]], "relaxed_in": "r²SCAN0", "starting_structure": "a calculated one from the Materials Project", "before_relaxation": {"space_group": "F-43m", "cell": {"a": 5.168}, "sites": [["Be", "4a", 0, 0, 0], ["Se", "4c", 0.25, 0.25, 0.25]]}}, "values": {"volume_Å3_per_atom": 17.04, "density_g_per_cm3": 4.29, "formation_energy_eV_per_atom": -1.02, "band_gap_eV": 4.44, "least_direct_gap_eV": 6.56, "magnetic_order": "none"}, "notes_on_the_results": {"notes": ["Relaxed BeSe: space group F-43m, 2 atoms in the primitive cell, 17.04 Å³ per atom, 4.29 g/cm³", "Neighbours: Be has 4 Se at 2.23 Å [BeSe₄ tetrahedron]. Se has 4 Be at 2.23 Å. The shortest Be–Be distance is 3.64 Å.", "Formation energy: −1.020 eV per atom, from hcp Be (space group P6_3/mmc) and trigonal Se (space group P3_121).", "Magnetism: no moments.", "r²SCAN had relaxed the crystal to 17.20 Å³ per atom.", "Band gap (r²SCAN0): 4.44 eV, indirect, from Γ to X. The least direct gap is 6.56 eV, at Γ. On this structure r²SCAN's gap is 3.11 eV, and its least direct gap is 5.11 eV."]}, "run_times": {"this_calculation": ["r²SCAN single point, 4 runs (2 atoms): from 1 s to 5 s (both of those: 10×10×10 k-mesh) on 4 vCPUs, summing to 12 s.", "r²SCAN relaxation (2 atoms, 7×7×7 k-mesh, 3 steps): 3 s on 4 vCPUs (Intel Xeon).", "r²SCAN0 relaxation (2 atoms, 5×5×5 k-mesh, 4 steps): 32 s on 16 vCPUs (Intel Xeon).", "r²SCAN single point with band energies, 2 runs (2 atoms, 7×7×7 k-mesh): 1 s (bands at 68 k-points) and 1 s (bands at 11 k-points) on 4 vCPUs (AMD EPYC).", "r²SCAN0 single point with band energies (2 atoms, 5×5×5 k-mesh, bands at 2 k-points): 3 s on 16 vCPUs (AMD EPYC).", "Together these used 10 vCPU-minutes."]}}